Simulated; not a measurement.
{"formula": "ZrNi2Au", "space_group": "I-4m2", "property": "optical response and colour of a metal", "method": {"name": "r²SCAN", "program": "dft", "known_error": "In our tests on 21 metals, its reflectance near 633 nm missed the measured one by 4 percentage points in the median, but by 19 to 28 in copper, TiN and AuAl₂, and in an earlier test by 38 in VN."}, "notes": ["The spectrum is that of independent particles, without local fields or spin–orbit coupling. The free electrons' damping isn't calculated, but taken as 0.1 eV. The transitions between bands are smeared by 0.1 eV, and their lifetimes, which would smooth peaks and dips, are left out.", "A reflectance is a flat surface's at normal incidence, and the colour is that of its mirror reflection in daylight. They and ε are means over polarisations. The film is free-standing and has that mean ε, and the sunlight is AM1.5G. The sphere is far smaller than the wavelength, and a value for a range is a mean over photon energy.", "r²SCAN puts the filled d bands of Au too high, so any transitions from them begin too low, in a true metal by some tenths of an eV.", "The lowest plasmon is taken as the first energy at which ε₁ rises through zero with an ε₂ under 2, or under 5 if that zero is sharp. The strongest peak of energy loss can lie far higher. Over 8 eV ε₁ often grazes zero, so the plasmon can be many eV wide, and another zero could have counted. Its energy hasn't been tested against measurement."], "values": {"unscreened_plasma_energy_of_free_electrons_eV": 4.19, "least_unscreened_plasma_energy_over_polarisations_eV": 3.35, "polarisation_of_plasmon_and_onset": "across c", "lowest_plasmon_eV": 12.91, "interband_onset_eV": 0.61, "reflectance_percent": {"450 nm": 56, "550 nm": 56, "633 nm": 54, "650 nm": 54}, "permittivity_at_633_nm": {"ε1": 17, "ε2": 28}, "interband_ε2": {"0.5 eV": 0.22, "0.75 eV": 4.6, "1 eV": 16, "1.25 eV": 19, "1.5 eV": 22, "2 eV": 29, "3 eV": 26, "5 eV": 6.3}, "colour_CIELAB": {"L*": 80, "a*": -2, "b*": -1, "C*": 2}, "sunlight_absorbed_by_an_opaque_piece_percent": 46, "daylight_through_a_10_nm_film_percent": 13, "width_of_hyperbolic_range_eV": 0.06, "absorption_of_a_small_sphere_in_water_um2_per_um3": {"400 to 700 nm": 7.9, "700 to 1350 nm": 3.1}, "mean_interband_ε2_from_800_to_2500_nm": 13}, "structure": {"cell": {"a": 3.764, "c": 8.264}, "sites": [["Zr", "2a", 0, 0, 0], ["Ni", "2b", 0, 0, 0.5], ["Ni", "2c", 0, 0.5, 0.25], ["Au", "2d", 0, 0.5, 0.75]], "relaxed_in": "r²SCAN", "starting_structure": "a calculated one from the Alexandria database"}, "ground_state": {"method": "r²SCAN", "program": "dft", "energy_above_hull_meV_per_atom": 79, "magnetic_order": "none"}, "notes_on_the_results": {"notes": ["The free electrons' plasma energy is 4.19 eV (4.6 across c and 3.4 along c). The plasmon is given for light polarised across c, where the crystal conducts best. That polarisation's ε₁ first rises through zero at 0.75 eV, but with an ε₂ of 8.5 that is too damped to count as a plasmon. The lowest zero that is sharp, or has little loss, is the plasmon at 12.91 eV.", "Up to 8 eV, the mean ε₂ of the transitions between bands has local peaks of 33 at 2.4 eV and 5.8 at 6.8 eV. For light polarised across c, the ε₂ of the transitions between bands first reaches 1 at 0.61 eV. A clear window, in which it stays under 1 just above the plasmon, is looked for only where the plasmon lies under 5 eV.", "At 633 nm, depending on the polarisation, it reflects 56% across c and 50% along c, a contrast of 6 points.", "Between 0.5 and 5 eV, a small sphere of it in water absorbs with its most prominent peak at 0.72 eV, where its cross-section for each volume is 6.5 μm² per μm³ and ε is −3.2 + 8.4i for the polarisation that absorbs most. By 5 eV that cross-section has risen further, to 78. The sphere's plasmon needs ε₁ near −3.5 and a small ε₂.", "From 0.62 eV to 0.68 eV the crystal is hyperbolic: ε₁ is negative for one polarisation and positive for another, and in both larger in size than ε₂. The loss matters least at 0.64 eV, where ε is −15 + 9.1i across c and 9.3 + 5.8i along c. Its lower end is set by the positive ε₁, and just beyond it ε is 5.6 + 5.8i along c. Its upper end is set by the negative ε₁, and just beyond it ε is −7.2 + 8.4i across c."]}, "run_times": {"this_property": ["r²SCAN single point with independent-particle optics (4 atoms, 1,024 k-points, 68 bands, k·p interpolation between the k-points): 54 s on 4 vCPUs (AMD EPYC)."]}}